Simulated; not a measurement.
{"formula": "Ti2TaNb8", "space_group": "C2/m", "property": "orbital make-up of the electronic states", "method": {"name": "r²SCAN, with Löwdin's projections of the states", "program": "our DFT code", "known_error": "In our tests on 61 crystals, our DFT code and VASP agreed within 0.05 eV on a centre and 1 point on a share nine times in ten, but another choice of orbitals often changes a share by 10 to 60% of itself, and typically moves a centre by 0.1 eV, or by 0.3 for an early metal's d and 0.7 for a metal's p."}, "notes": ["Our DFT code projects the states on free atoms' orbitals, made orthogonal by Löwdin's method, and our own script averages over energy, so counts and shares are approximate.", "A shell's centre is the mean energy of the middle 80% of its filled states, over all its element's atoms, and its marks are the means around their 10% and 90% points. Its count includes its share of the bonds, so a formally empty shell has one too.", "Energies are from the Fermi level, and states are counted down to −17 eV. A shell may have gaps between its marks, so its centre is a mean and needn't be a level. Weight in a distant band can pull a mark far out, and the centre too.", "Densities of states are of both spins, and are converged to about 5%, except beside narrow peaks and in dips. Those at the Fermi level are averaged over about 0.1 eV, so beside a steep edge they take in its tail.", "The rest of the states lies in shells that aren't named, such as most elements' outer s, or in no orbital, as between the atoms. Most metals' empty p shells aren't projected on, so their neighbours' counts and shares take in part of that weight.", "These states are calculated without spin–orbit coupling, which would split Ta 5d."], "structure": {"cell": {"a": 13.585, "b": 4.735, "c": 7.066, "beta": 120.25}, "sites": [["Ti", "4i", 0.2691, 0, 0.3517], ["Ta", "2a", 0, 0, 0], ["Nb", "4i", 0.0944, 0, 0.463], ["Nb", "4i", 0.1802, 0, 0.8981], ["Nb", "4i", 0.3663, 0, 0.8238], ["Nb", "4i", 0.4603, 0, 0.2802]], "relaxed_in": "r²SCAN", "starting_structure": "a calculated one from the Alexandria database"}, "values": {"filled_shells": {"Ti 3d": {"electrons_per_atom": 2.8, "centre_eV": -1.2, "lower_mark_eV": -2.9, "upper_mark_eV": -0.2}, "Ta 5d": {"electrons_per_atom": 3.9, "centre_eV": -1.73, "lower_mark_eV": -3.3, "upper_mark_eV": -0.3}, "Nb 4d": {"electrons_per_atom": 4.3, "centre_eV": -1.65, "lower_mark_eV": -3.3, "upper_mark_eV": -0.3}}, "states_at_the_fermi_level_per_eV_per_atom": 1.43, "mean_states_per_eV_per_atom_in_ranges_from_the_fermi_level": {"−1.5 to 0 eV": 1.5, "−0.3 to 0 eV": 1.61, "0 to 0.3 eV": 1.32, "0 to 1.5 eV": 0.76}, "shares_at_the_fermi_level_percent": {"Nb 4d": 59, "Ti 3d": 21, "Ta 5d": 6, "the rest": 14}, "states_at_the_fermi_level_per_eV_per_atom_of_its_element": {"Ti 3d": 1.65, "Ta 5d": 0.96, "Nb 4d": 1.17}}, "ground_state": {"method": "r²SCAN", "program": "our DFT code", "energy_above_hull_meV_per_atom": 29, "magnetic_order": "none"}, "notes_on_the_results": {"notes": ["Within 1.5 eV of the Fermi level the density of states, per eV and atom and averaged over about 0.1 eV, is highest (1.69) at −0.20 eV. It stays above half of that from −1.73 to +0.58 eV, which reaches beyond those 1.5 eV. Within 1.5 eV of the Fermi level it is lowest (0.42) at +1.05 eV."]}, "run_times": {"this_property": ["Our DFT code, r²SCAN single point with density of states (11 atoms, 384 k-points, 2,475-point k-mesh for the density of states): 58 s on 16 vCPUs (AMD EPYC)."]}}